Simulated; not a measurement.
{"formula": "AgSbO3", "space_group": "Fd-3m", "property": "each d shell's own U and V, and the gap and moments with them", "method": {"name": "linear response for U and V, starting from the crystal as relaxed in r²SCAN", "program": "dft", "settings": {"element": "Ag"}, "run_in": "PBEsol+U+V", "as_run": ["Linear response in the DFT code, in PBEsol, gives this crystal no U. Ag has a full d shell, with every orbital at least 98% filled, and a full shell barely responds to a shift of its levels, so that a U from it would mean nothing."], "in_general": "U, the repulsion within a d shell, and V, that with the ligands' p shells, come from their occupations' response to shifted levels, self-consistently in PBEsol, on the ground state's structure and magnetic order. A U belongs to its functional and orbitals, here the 2+ ions'. Gaps missed measured ones by 0.7 eV on average. A 3d oxide's valence top can be falsely O p, as in LiCoO₂. The DFT code calculates the states, their responses and each U and V. Our own scripts take means, gaps and orbitals' shares from its outputs, and the middle of any V that it gives only as a range."}, "structure": {"origin_choice": 2, "cell": {"a": 10.285}, "sites": [["Ag", "16c", 0, 0, 0], ["Sb", "16d", 0.5, 0.5, 0.5], ["O", "48f", 0.4257, 0.125, 0.125]], "relaxed_in": "r²SCAN", "starting_structure": "a measured one from the Crystallography Open Database"}, "values": {"mean_U_by_linear_response_in_eV": null, "mean_V_to_the_ligands_by_linear_response_in_eV": null, "band_gap_by_PBEsol+U+V_in_eV": null, "largest_moment_of_an_atom_by_PBEsol+U+V_in_μB": null, "d_share_of_the_valence-band_top_by_PBEsol+U+V_in_%": null}, "notes_on_the_results": {"notes": ["Linear response in the DFT code, in PBEsol, gives this crystal no U. Ag has a full d shell, with every orbital at least 98% filled, and a full shell barely responds to a shift of its levels, so that a U from it would mean nothing."]}, "run_times": {"this_calculation": ["PBEsol+U+V ground state (20 atoms, 2×2×2 k-mesh): 2 s on 16 vCPUs (AMD EPYC)."]}}